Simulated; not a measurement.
{"formula": "C20H24N2O6S2", "space_group": "P-1", "property": "effective masses", "method": {"name": "r²SCAN+rVV10 without spin–orbit coupling or phonons, as the bare bands' conductivity masses, averaged over each edge's carriers at 300 K", "program": "The DFT code and BoltzTraP2 26.3.1"}, "notes": ["A carrier's mass is the harmonic mean over directions.", "The distance to the next band is the least at one k-point, among the states within 0.1 eV of the edge.", "Coordinates of k are in the reciprocal axes of the conventional cell.", "The remaining notes are on the crystal's structure and ground state.", "In a crystal of molecules, the gap in r²SCAN+rVV10 was typically 35 to 45% narrower than by G₀W₀ in our tests."], "values": {"electron_mass_mₑ": 4.2, "electron_masses_by_direction_mₑ": {"at 5° from the normal to the ac plane": 2.8, "at 5° from a": 3.5, "at 5° from c": 14}, "electron_density_of_states_mass_mₑ": 4.8, "effective_density_of_conduction_states_at_300_K_per_cm3": 2.6e+20, "conduction_bottom_at": "zone-boundary point k = (0.5, 0, 0)", "distance_to_the_next_conduction_band_eV": 0.19, "hole_mass_mₑ": 6.8, "hole_masses_by_direction_mₑ": {"at 16° from [01−1]": 3.3, "at 8° from [011]": 8.1, "at 2° from the normal to the bc plane": 48}, "hole_density_of_states_mass_mₑ": 6.3, "effective_density_of_valence_states_at_300_K_per_cm3": 3.9e+20, "valence_top_at": "zone-boundary point k = (0.5, 0, 0)", "distance_to_the_next_valence_band_eV": 0.12}, "structure": {"cell": {"a": 5.834, "b": 8.524, "c": 9.868, "alpha": 90.05, "beta": 92.14, "gamma": 96.8}, "sites": [["C", "2i", 0.1183, 0.3002, 0.0322], ["C", "2i", 0.1053, 0.8804, 0.179], ["C", "2i", 0.1132, 0.4809, 0.5333], ["C", "2i", 0.1076, 0.7726, 0.9552], ["C", "2i", 0.1216, 0.1869, 0.8067], ["C", "2i", 0.2305, 0.278, 0.912], ["C", "2i", 0.2213, 0.8612, 0.0607], ["C", "2i", 0.236, 0.4024, 0.1434], ["C", "2i", 0.2817, 0.6284, 0.568], ["C", "2i", 0.3344, 0.7261, 0.4434], ["H", "2i", 0.0808, 0.4167, 0.628], ["H", "2i", 0.1446, 0.8952, 0.5204], ["H", "2i", 0.1754, 0.3634, 0.2422], ["H", "2i", 0.196, 0.4026, 0.4678], ["H", "2i", 0.1965, 0.7602, 0.8619], ["H", "2i", 0.2141, 0.1695, 0.7158], ["H", "2i", 0.2012, 0.525, 0.1307], ["H", "2i", 0.2111, 0.6994, 0.6446], ["H", "2i", 0.4062, 0.3319, 0.8999], ["H", "2i", 0.3981, 0.9139, 0.0528], ["H", "2i", 0.4231, 0.402, 0.144], ["H", "2i", 0.4435, 0.5919, 0.609], ["O", "2i", 0.1, 0.1065, 0.3594], ["O", "2i", 0.4379, 0.6828, 0.3478], ["O", "2i", 0.4769, 0.0475, 0.2763], ["N", "2i", 0.2468, 0.8698, 0.4434], ["S", "2i", 0.2457, 0.9926, 0.3127]], "relaxed_in": "r²SCAN+rVV10", "starting_structure": "a measured one from the Crystallography Open Database"}, "ground_state": {"method": "r²SCAN+rVV10", "program": "dft", "energy_above_hull_meV_per_atom": 187, "magnetic_order": "none"}, "notes_on_the_results": {"notes": ["The remaining notes are on the crystal's structure and ground state.", "Its volume ends 8% smaller than in the measured structure from which it began. The calculation leaves out thermal and zero-point expansion."], "on_the_method": {"known_error": "We have no test on crystals of molecules or on bands as narrow as its electrons' and holes', whose masses depend strongly on the functional, and whose real carriers often hop as small polarons."}}, "run_times": {"this_property": ["r²SCAN+rVV10 single point with band energies, 6 runs (54 atoms, 24 k-points): from 6 s (bands at 1 k-point) to 27 s (bands at 320 k-points) on 16 vCPUs (AMD EPYC), summing to 1.9 min.", "BoltzTraP2, band interpolation and Boltzmann transport (54 atoms, 8 bands, 379 irreducible k-points): 5 s on 4 vCPUs (AMD EPYC).", "Together these used 32 vCPU-minutes."]}}